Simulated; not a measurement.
{"step": "Ni(tmeda)Cl* + AlH3Cl* → NiH(tmeda)Cl* + AlH2Cl*", "abbreviations": {"tmeda": "tetramethylethylenediamine, C6H16N2"}, "face": "Ni(111)", "about": "Part of a network of reactions for the thermal atomic layer deposition of Ni on itself. The slab was cut from the crystal at rev-vdW-DF2's lattice (a = 3.497 Å), and is 6.1 Å thick, with its lowest 50% of atoms held. It's a magnet in rev-vdW-DF2, with up to 0.7 μB on an atom, and the learned potentials that proposed its structures take no spin. In rev-vdW-DF2's tests of this slab with Cl, CO and an adatom, a finer k-mesh than the energies' moved an energy of adsorption by up to 0.01 eV (0.8%), a wider cell (where the site was the same) by 0.007 eV (0.4%), and more held layers by 0.01 eV (0.6%), where the percentages are of those energies' mean size. r²SCAN+rVV10 makes the clean slab a stronger magnet than rev-vdW-DF2 does (0.81 μB an atom against 0.65), and can stand apart on it: counted from CH₄ and H₂, it puts a C atom 0.48 eV higher, against at most 0.13 on the pure metals without spin.", "method": "Plane-wave PAW DFT in our DFT code. rev-vdW-DF2 made the structures and vibrations, from starts that learned potentials proposed, and r²SCAN+rVV10, optB88-vdW and RPBE are single points on those structures. optB88-vdW is close kin to rev-vdW-DF2, so their agreement shows little, and RPBE has no dispersion, so it binds large fragments too weakly. A star marks what is adsorbed. Each fragment is alone in its cell on a clean face, where a film that grows is crowded and rough. Energies are electronic, with no zero-point energy unless they say so. The slab is Ni100, with its lowest 50 atoms held, in a cell of 1.32 nm² by 25 Å, with a dipole correction. Its k-mesh is 2×2 shifted for structures and 2×2 shifted for energies, which are extrapolated from a Gaussian smearing of 0.2 eV. Each energy had a search for lower electronic states. rev-vdW-DF2's also tested for a magnet, and the other methods have spin only where it found one. Reactants and products are each at their lowest found, and apart, from runs that aren't among those timed here.", "search": "The learned potential PET-MAD began 36 scans and 80 guesses with the bonds half made, and refined the lowest.", "known_errors": ["Against 9 binding energies of H, O and small molecules on Ru, Rh and Ir, derived from measurements, the mean absolute error was 0.33 eV (29% of the mean size) in rev-vdW-DF2, 0.49 (43%) in r²SCAN+rVV10, 0.33 (29%) in optB88-vdW and 0.29 (25%) in RPBE. In rev-vdW-DF2, all of them were too strong. RPBE's error is mostly that of NH₃ and two alkanes, which it binds too weakly or not at all. In rev-vdW-DF2, 7 differences between them of over 0.2 eV (0.61 on average) were 25% off, and 100% had the right sign. So rev-vdW-DF2 missed our pass mark (0.2 eV and 25%, with differences under 50% off and 85% right in sign). Trends between faces are barely tested. No measured case had a halogen, a precursor or a large ligand, or was on Mo or a compound.", "In all 26 whole reactions that were checked against tabulated enthalpies (of metal halides, carbonyls and RuO₄), all four methods put the way from the gaseous precursor to the film too far uphill, by a mean 1.6 to 1.9 eV a molecule (47% to 57% of the mean size). Their spread doesn't show this error, and how it's shared among the steps is unknown.", "A random 162 steps were searched again on PET-MAD alone, about three times as hard and from another seed. In rev-vdW-DF2 its top was over 0.1 eV lower (about 14% of a typical barrier) in 24, and that much higher in 11. Only 10 of the lower ones were converged saddles that lead to the products, and those were at most 0.5 eV lower.", "As a test of the program alone, VASP made r²SCAN+rVV10 single points on the same structures for 1099 steps of smaller fragments without spin. Its barriers differed from our DFT code's by a mean 0.004 eV (0.6% of their mean size), and by at most 0.03."], "outcome": "Its barrier is unknown, which doesn't show that the step is slow. The search with the potential found no path from these reactants to these products.", "notes": ["AlH3Cl* has no energy, as it relaxed to AlCl* + 3 H*.", "AlH2Cl* has no energy, as it relaxed to AlCl* + 2 H*.", "Whatever has over nine atoms other than H is in a wider cell than the rest. Each energy is taken against its own cell's clean slab."], "run_times": ["a search for a fragment's poses with the learned potential PET-MAD (126 atoms): 1,132 s on 16 vCPUs (AMD EPYC).", "a search for a step's saddles with the learned potential PET-MAD (131 atoms): 1,837 s on 16 vCPUs (AMD EPYC)."]}